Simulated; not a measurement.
{"formula": "HoAu3Al7", "space_group": "R-3c", "property": "Mössbauer parameters", "of": {"nucleus": "197Au"}, "method": {"name": "r²SCAN", "program": "our DFT code", "known_error": "Those of linear gold(I) were 11 to 38% too small, and those of square-planar gold(III) up to 1.9 mm/s off, most of all where the measured one is near zero."}, "notes": ["Spin–orbit coupling is left out, which can move the gradients at and beside Au. In our tests it moved some heavy elements' by next to nothing, and Bi's in Bi₂Se₃ by over half.", "Where the asymmetry is near 1, the signs and Vzz's axis say little.", "The line was fitted to shifts from −1.47 to +2.45 mm/s, so one outside that range may be further off.", "The remaining notes are on the crystal's structure and ground state.", "Ho is calculated as trivalent, with its 4f electrons held in the core, so their moment and levels are left out. Its PAW file is pslibrary's, regenerated with an added f projector that was set by agreement with VASP.", "The ground state's values with spin–orbit coupling are our DFT code's without it, plus the changes that VASP finds in r²SCAN, since our DFT code can't add it with our PAW files that hold 4f electrons in the core."], "values": {"sites": {"Au": {"isomer_shift_mm_per_s": null, "quadrupole_splitting_mm_per_s": -0.71, "Vzz_1e21_V_per_m2": -6.02, "asymmetry": 0.85, "Vzz_axis": "along c"}}}, "structure": {"cell": {"a": 8.04, "c": 20.932}, "sites": [["Ho", "6b", 0, 0, 0], ["Au", "18e", 0.3255, 0, 0.25], ["Al", "6a", 0, 0, 0.25], ["Al", "36f", 0.01, 0.2052, 0.1371]], "relaxed_in": "r²SCAN", "starting_structure": "a measured one from the Crystallography Open Database"}, "ground_state": {"method": "r²SCAN", "program": "our DFT code", "energy_above_hull_meV_per_atom": 0, "magnetic_order_without_4f_moments": "none"}, "notes_on_the_results": {"notes": ["The parameters are for atoms at rest. Velocities are for the γ ray of 77.3 keV. The splitting has the sign of eQVzz, for the ground level's tabulated quadrupole moment Q of +547 mb (Stone, IAEA, INDC(NDS)-0833, 2021).", "At Au the isomer shift comes out as +4.70 mm/s.", "At Au, a coarser mesh of k-points changes the quadrupole splitting by 0.05 mm/s.", "By Löwdin's projections in our DFT code, Au's d orbitals hold 9.49 electrons, and dxy + dx²−y² − (dxz + dyz)/2 − dz² is +0.01, with z along the axis of Vzz. These counts move charge from anions to cations, so they compare only between sites with like neighbours, and to about 0.03 electron. A positive imbalance makes Vzz more positive, but uneven p orbitals, which aren't counted, often outweigh it.", "The isomer shift is against a source in Pt, from the density at the nucleus by a straight line that is fitted to the measured shifts of 12 sites. It misses those by nearly a fifth of their range, so the shift isn't given as a value. Any hyperfine field from the 4f moments of Ho is left out."]}, "run_times": {"this_property": ["Our DFT code, r²SCAN single point with electric field gradients (22 atoms, 8×8×8 k-mesh): 62 s on 4 vCPUs (Intel Xeon).", "Our DFT code, r²SCAN single point with electric field gradients on a coarser k-mesh as a check (22 atoms, 6×6×6 k-mesh): 97 s on 4 vCPUs (Intel Xeon).", "Our DFT code, r²SCAN single point (22 atoms, 6×6×6 k-mesh): 24 s on 16 vCPUs (AMD EPYC).", "Together these used 17 vCPU-minutes."]}}